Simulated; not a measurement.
{"material": "amorphous SiO₂/largely crystalline HfO₂ with an oxide layer of 75% Ba and 25% Cs", "family": "dipole layers between amorphous silica and largely crystalline hafnia", "design": {"dopant": "Ba", "codopant": "Cs", "share": 25}, "added_cations_1e14_per_cm2": {"Ba": 5.44, "Cs": 1.81}, "method": "Learned potentials made this structure. NEP89 quenched the two films, and PET-MAD relaxed them, and then, with every mass set to 25 u, melted the middle of the stack at 5000 K, held it at 3200 K for 4.5 ps, cooled it to 1400 K in 9 ps and then to 100 K, and relaxed it. r²SCAN at 500 eV (PAW, Γ point, dipole correction) then relaxed it for up to 12 steps, towards 0.12 eV/Å. Atoms tagged 0 stayed where the potentials put them, and those tagged 2 moved as one body. The undoped stacks' and crystalline oxides' values were calculated beforehand in the DFT code, with the same PAW files. A threshold shift is the vacuum step of a blank, which is the same stack with a layer of HfO₂, less this stack's.", "check_against_measurements": "This method missed its check: for six elements, differences between mean shifts were 0.32 V off, where 0.25 was allowed and predicting no change gives 0.44. That supports a large change's direction, and not its size. The other quantities are unchecked. No measured shift was compared for Ba. No measured shift was compared for Cs.", "limits": "There is no silicon channel, gate metal or fixed charge, and the layer was put at the interface by hand. The potentials have no explicit long-range electrostatics. PET-MAD's energies favour large dipoles more than r²SCAN's do, so it probably exaggerates differences between layers. The slab's free faces can set its gap. The melt's height is fixed by an assumed volume for each oxide, which the added thickness mostly repeats.", "note": "This is one small glass. Its step scatters from glass to glass by 0.6 to 1.2 V, depending on the layer, so only the mean of many is a prediction. A state's shares are as the DFT code divides it among the atoms, and another division would give other shares.", "zero_of_the_shifts": "The blank only adds HfO₂ to HfO₂, which should shift nothing, yet its vacuum step lies 0.26 ± 0.05 V from that of the stack with no layer, for an unknown cause. So the zero of these shifts is unsure by about that much, and those from the blank were mostly more negative than the measured ones.", "threshold_shift_of_all_cells_V": {"mean": -1.542, "standard_error": 0.089, "cells": 127, "mean_from_the_stack_with_no_layer": -1.273}, "r2SCAN": {"vacuum_step_hafnia_less_silica_eV": 1.044, "slab_gap_eV": 2.534, "highest_filled_state_shares": {"Si": 0.0, "O": 0.95, "Hf": 0.05, "Ba": 0.0, "Cs": 0.0}, "lowest_empty_state_shares": {"Si": 0.04, "O": 0.49, "Hf": 0.04, "Ba": 0.34, "Cs": 0.1}, "threshold_shift_V": -2.524, "largest_force_left_eV_per_angstrom": 0.114, "dopants": {"Ba": {"effective_coordination_number": 5.72, "oxygen_bond_angstrom": 2.705, "share_of_its_oxygens_on_Si": 0.54, "share_of_its_oxygens_on_Hf": 0.5}, "Cs": {"effective_coordination_number": 6.1, "oxygen_bond_angstrom": 3.015, "share_of_its_oxygens_on_Si": 0.45, "share_of_its_oxygens_on_Hf": 0.64}}, "Si_O_Si_bridges": 44, "oxygens_on_one_Si": 8, "O_O_bonds": 0}, "structure_from_the_learned_potentials": {"cell_angstrom": [10.5, 10.5, 30.0], "elements": "Si O Si O O O O O O Si O O Si O O O Si O O O Si O O O Si O O O O O Si O Si Si Si Si Si Si O O O O O Si Si O O O Si O O Si O Si Si O O Si O Si O O O O Si O O O O O Si O O Hf O O O O O O O O Hf Hf O Hf O O Hf O O O O O O O O O Hf Hf Hf Hf Hf Hf Hf O Hf O O O O O Hf Hf Hf Hf O O O Hf O O O Hf O O O Hf O O O O O Hf Hf O O O O Hf O Hf O O Ba O O O Ba Ba O O O Ba Ba O Ba Cs Cs", "tags": "001010011000010001111111000001010000111000110110110101100110010001101110211221221112112121212112221212111221111211212211222211222212122112121221111111111111111", "positions_angstrom": [[4.132, 8.754, 6.02], [2.688, 8.373, 5.319], [1.85, 6.88, 13.602], [7.721, 10.191, 6.382], [0.709, 6.87, 12.398], [3.812, 10.216, 6.628], [1.936, 1.716, 6.139], [3.906, 3.097, 10.247], [3.776, 9.069, 12.369], [5.612, 3.394, 6.732], [0.353, 2.418, 8.229], [10.269, 0.332, 6.735], [8.254, 7.881, 8.556], [9.506, 2.82, 10.424], [8.756, 3.938, 7.991], [3.432, 5.638, 8.439], [9.342, 2.672, 8.822], [3.596, 0.526, 10.763], [3.159, 6.602, 12.576], [6.332, 2.383, 10.943], [3.91, 7.664, 11.623], [5.548, 5.278, 13.464], [8.988, 8.459, 12.163], [0.814, 4.288, 11.722], [0.407, 1.832, 6.69], [3.043, 1.366, 8.408], [9.001, 9.326, 8.539], [4.945, 4.82, 6.309], [0.233, 7.231, 5.64], [1.455, 6.087, 9.931], [9.237, 6.753, 6.079], [3.321, 7.827, 10.117], [8.638, 3.799, 6.364], [2.546, 6.866, 9.064], [3.883, 5.871, 6.884], [1.753, 7.31, 6.166], [0.544, 5.799, 11.199], [5.997, 4.121, 14.59], [5.523, 0.451, 12.574], [9.83, 2.774, 5.863], [2.514, 5.866, 5.988], [5.71, 3.415, 8.337], [1.524, 2.007, 10.602], [0.306, 2.754, 11.424], [7.04, 8.724, 6.162], [5.452, 7.243, 11.653], [5.666, 2.82, 13.586], [8.46, 1.379, 8.344], [5.491, 3.438, 9.985], [7.834, 1.384, 13.098], [4.424, 7.41, 6.908], [8.535, 7.15, 11.37], [5.634, 8.903, 5.358], [6.094, 5.803, 12.028], [6.435, 1.834, 12.504], [9.16, 6.843, 7.702], [8.917, 5.226, 5.651], [2.988, 1.784, 9.948], [7.729, 7.536, 10.019], [3.354, 1.25, 6.84], [6.888, 8.104, 7.684], [9.547, 6.047, 10.733], [7.098, 3.296, 6.067], [4.581, 2.198, 6.328], [8.854, 0.055, 7.494], [0.155, 2.009, 12.815], [2.92, 0.799, 13.344], [1.863, 7.658, 7.786], [7.623, 6.198, 12.336], [5.813, 4.853, 10.736], [3.939, 0.174, 12.313], [8.114, 7.74, 5.416], [9.139, 1.513, 24.627], [9.738, 10.102, 17.688], [8.019, 5.037, 20.981], [6.33, 1.511, 24.677], [9.14, 5.016, 24.625], [0.204, 2.38, 20.507], [1.4, 3.262, 22.866], [3.896, 8.512, 24.628], [5.238, 1.578, 20.767], [0.213, 10.081, 19.651], [4.151, 10.262, 20.558], [10.434, 10.26, 24.254], [7.824, 1.66, 20.963], [4.074, 3.226, 20.519], [3.89, 1.518, 24.623], [2.841, 6.907, 19.048], [7.768, 1.513, 23.154], [5.107, 2.827, 18.479], [3.931, 6.761, 22.668], [2.278, 4.98, 17.414], [9.146, 8.514, 24.628], [7.943, 10.288, 18.575], [5.323, 8.547, 20.903], [3.887, 5.016, 24.629], [6.329, 5.011, 24.678], [3.925, 3.269, 22.668], [6.808, 8.615, 19.417], [5.184, 6.762, 24.254], [9.105, 6.677, 20.461], [2.519, 5.014, 23.152], [9.008, 3.267, 20.457], [1.56, 5.222, 19.319], [4.302, 6.808, 20.475], [6.65, 3.263, 22.865], [10.437, 6.762, 24.25], [2.623, 4.95, 20.985], [7.459, 4.146, 15.191], [8.012, 2.855, 18.689], [0.398, 1.202, 17.541], [9.176, 3.261, 22.671], [3.534, 3.452, 17.23], [1.343, 1.295, 19.456], [7.767, 5.013, 23.154], [6.703, 1.429, 19.316], [9.179, 10.261, 22.67], [1.081, 5.013, 24.675], [7.987, 8.304, 21.011], [1.556, 8.594, 19.36], [1.08, 1.511, 24.681], [6.336, 8.514, 24.68], [6.654, 10.262, 22.862], [5.18, 3.263, 24.252], [8.274, 7.24, 18.702], [5.548, 7.163, 18.81], [6.655, 6.764, 22.867], [5.187, 10.261, 24.252], [1.404, 10.263, 22.866], [3.93, 10.259, 22.671], [2.528, 3.103, 19.058], [9.18, 6.764, 22.668], [2.736, 1.391, 21.01], [2.523, 8.514, 23.154], [2.516, 1.513, 23.155], [2.807, 10.246, 18.894], [5.098, 4.935, 20.31], [1.406, 6.764, 22.86], [0.71, 8.697, 17.456], [10.43, 3.261, 24.254], [0.525, 7.021, 20.078], [7.772, 8.513, 23.155], [1.087, 8.511, 24.677], [2.774, 8.622, 21.021], [0.711, 9.854, 12.278], [2.741, 2.293, 15.96], [5.531, 10.235, 19.013], [4.857, 4.248, 15.756], [2.842, 3.48, 13.647], [6.782, 5.001, 18.158], [9.161, 10.253, 15.731], [1.766, 8.348, 14.232], [1.763, 5.619, 14.544], [7.515, 9.48, 13.954], [2.266, 10.367, 15.991], [10.081, 4.821, 19.377], [9.308, 2.288, 15.138], [3.915, 7.129, 16.373], [10.063, 6.267, 16.321]]}, "structure_after_r2SCAN": {"cell_angstrom": [10.5, 10.5, 30.0], "elements": "Si O Si O O O O O O Si O O Si O O O Si O O O Si O O O Si O O O O O Si O Si Si Si Si Si Si O O O O O Si Si O O O Si O O Si O Si Si O O Si O Si O O O O Si O O O O O Si O O Hf O O O O O O O O Hf Hf O Hf O O Hf O O O O O O O O O Hf Hf Hf Hf Hf Hf Hf O Hf O O O O O Hf Hf Hf Hf O O O Hf O O O Hf O O O Hf O O O O O Hf Hf O O O O Hf O Hf O O Ba O O O Ba Ba O O O Ba Ba O Ba Cs Cs", "tags": "001010011000010001111111000001010000111000110110110101100110010001101110211221221112112121212112221212111221111211212211222211222212122112121221111111111111111", "positions_angstrom": [[4.132, 8.754, 6.02], [2.688, 8.373, 5.319], [1.824, 6.735, 13.443], [7.721, 10.191, 6.382], [0.655, 6.837, 12.283], [3.812, 10.216, 6.628], [1.936, 1.716, 6.139], [3.936, 2.949, 10.301], [3.906, 8.927, 12.415], [5.612, 3.394, 6.732], [0.353, 2.418, 8.229], [10.269, 0.332, 6.735], [8.254, 7.881, 8.556], [9.494, 2.784, 10.415], [8.756, 3.938, 7.991], [3.432, 5.638, 8.439], [9.342, 2.672, 8.822], [3.577, 0.346, 10.673], [3.126, 6.475, 12.408], [6.41, 2.217, 10.794], [3.93, 7.58, 11.569], [5.479, 5.247, 13.415], [8.866, 8.312, 12.187], [0.868, 4.256, 11.551], [0.407, 1.832, 6.69], [3.043, 1.366, 8.408], [9.001, 9.326, 8.539], [4.945, 4.82, 6.309], [0.233, 7.231, 5.64], [1.381, 6.121, 9.83], [9.237, 6.753, 6.079], [3.345, 7.828, 10.073], [8.638, 3.799, 6.364], [2.546, 6.866, 9.064], [3.883, 5.871, 6.884], [1.753, 7.31, 6.166], [0.503, 5.759, 11.098], [5.96, 4.014, 14.433], [5.469, 0.393, 12.493], [9.83, 2.774, 5.863], [2.514, 5.866, 5.988], [5.71, 3.415, 8.337], [1.52, 1.929, 10.607], [0.311, 2.728, 11.391], [7.04, 8.724, 6.162], [5.462, 7.124, 11.532], [5.73, 2.773, 13.355], [8.46, 1.379, 8.344], [5.504, 3.31, 9.972], [7.847, 1.18, 12.982], [4.424, 7.41, 6.908], [8.488, 7.022, 11.343], [5.634, 8.903, 5.358], [6.063, 5.693, 11.975], [6.482, 1.692, 12.371], [9.16, 6.843, 7.702], [8.917, 5.226, 5.651], [2.98, 1.666, 9.971], [7.718, 7.486, 9.99], [3.354, 1.25, 6.84], [6.888, 8.104, 7.684], [9.488, 5.934, 10.66], [7.098, 3.296, 6.067], [4.581, 2.198, 6.328], [8.854, 0.055, 7.494], [0.144, 2.097, 12.826], [2.832, 0.641, 13.212], [1.863, 7.658, 7.786], [7.601, 6.026, 12.279], [5.805, 4.713, 10.716], [3.899, 0.029, 12.234], [8.114, 7.74, 5.416], [8.965, 1.165, 24.199], [9.667, 9.783, 17.287], [7.829, 4.684, 20.524], [6.156, 1.162, 24.25], [8.966, 4.667, 24.197], [0.065, 2.114, 20.09], [1.226, 2.914, 22.438], [3.721, 8.163, 24.2], [5.089, 1.22, 20.34], [0.041, 9.76, 19.235], [4.023, 9.922, 20.159], [10.26, 9.912, 23.826], [7.659, 1.317, 20.5], [3.927, 2.879, 20.145], [3.716, 1.17, 24.195], [2.669, 6.578, 18.638], [7.593, 1.164, 22.727], [4.99, 2.461, 18.083], [3.757, 6.413, 22.241], [2.064, 4.65, 17.035], [8.972, 8.166, 24.2], [7.782, 9.928, 18.012], [5.182, 8.223, 20.475], [3.713, 4.667, 24.201], [6.155, 4.663, 24.251], [3.751, 2.921, 22.241], [6.668, 8.281, 18.981], [5.01, 6.414, 23.826], [8.928, 6.332, 20.054], [2.345, 4.665, 22.725], [8.833, 2.917, 20.035], [1.366, 4.893, 18.929], [4.131, 6.491, 20.072], [6.476, 2.914, 22.437], [10.263, 6.414, 23.822], [2.446, 4.611, 20.57], [7.401, 4.086, 15.073], [7.919, 2.454, 18.197], [0.301, 0.914, 17.168], [9.002, 2.913, 22.243], [3.399, 3.181, 16.927], [1.192, 0.975, 19.107], [7.593, 4.664, 22.726], [6.54, 1.089, 18.855], [9.005, 9.912, 22.242], [0.906, 4.665, 24.248], [7.828, 7.966, 20.573], [1.395, 8.24, 18.99], [0.906, 1.163, 24.254], [6.162, 8.166, 24.252], [6.479, 9.913, 22.434], [5.005, 2.914, 23.824], [8.131, 6.925, 18.266], [5.389, 6.843, 18.398], [6.481, 6.415, 22.44], [5.013, 9.912, 23.825], [1.229, 9.914, 22.438], [3.756, 9.911, 22.243], [2.386, 2.762, 18.683], [9.006, 6.416, 22.24], [2.586, 1.051, 20.603], [2.348, 8.165, 22.726], [2.342, 1.165, 22.727], [2.653, 9.904, 18.519], [4.906, 4.603, 19.872], [1.232, 6.416, 22.432], [0.594, 8.37, 17.066], [10.256, 2.913, 23.826], [0.349, 6.681, 19.683], [7.598, 8.164, 22.728], [0.913, 8.163, 24.249], [2.632, 8.262, 20.602], [0.35, 9.873, 12.774], [2.644, 2.026, 15.656], [5.374, 9.895, 18.551], [4.765, 4.011, 15.532], [2.834, 3.322, 13.439], [6.656, 4.679, 17.831], [9.269, 10.006, 15.254], [1.814, 8.163, 14.148], [1.692, 5.423, 14.295], [7.296, 9.304, 13.892], [2.411, 10.091, 15.88], [9.882, 4.499, 18.932], [9.301, 2.191, 15.189], [3.799, 6.807, 16.068], [9.881, 6.021, 15.934]]}, "run_times": ["melt and quench of 2 cells with the learned potential PET-MAD, 64 runs (159 atoms): 1,975 to 6,452 s each on 4 vCPUs (AMD EPYC, Intel Xeon).", "r²SCAN relaxation, 127 runs (159 atoms): 155 to 1,009 s each on 16 vCPUs (AMD EPYC, Intel Xeon).", "HSE06 single point, 4 runs (159 atoms): 439 to 896 s each on 16 vCPUs (AMD EPYC, Intel Xeon).", "r²SCAN relaxation (159 atoms): 468 s on 16 vCPUs (AMD EPYC)."]}